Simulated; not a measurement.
{"formula": "EuOs4B4", "space_group": "P4_2/n", "property": "electric field gradients and quadrupole couplings", "method": {"name": "r²SCAN", "program": "dft", "known_error": "These runs use the DFT code's usual PAW data, as the ground state did."}, "notes": ["The gradients are for atoms at rest. Vzz is the tensor's principal value of largest size. A coupling is the size of eQVzz/h, for the isotope's tabulated quadrupole moment Q (Stone, IAEA, INDC(NDS)-0833, 2021).", "Spin–orbit coupling is left out, which can move the gradients at and beside Eu and Os. In our tests it moved some heavy elements' by next to nothing, and Bi's in Bi₂Se₃ by over half.", "We haven't compared a gradient at Eu with measurement, so the known error doesn't cover it.", "We haven't compared a gradient at Os with measurement, so the known error doesn't cover it.", "The gradients are those of the magnetic state, whose order, uneven filling of the orbitals or slight distortion can give a site a gradient or an asymmetry that the structure's symmetry forbids. Where it makes a site's atoms differ, the largest is given. An NQR line leaves out the hyperfine field of that order, which would split it.", "The remaining notes are on the crystal's structure and ground state.", "r²SCAN puts Eu's filled 4f levels too high, which narrows the gap of a compound of divalent Eu or closes it, and its volume can be 5% too small. It also binds trivalent Eu too weakly, by about 0.6 eV for each Eu atom beyond its usual error, in our test against measurement.", "r²SCAN can choose the wrong magnetic order in a metal."], "caution": "Some of these results are doubtful; see the notes after them.", "values": {"sites": {"Eu": {"Vzz_1e21_V_per_m2": 12.6, "asymmetry": 0.0, "isotope": "151Eu", "quadrupole_coupling_size_MHz": 275, "highest_NQR_line_MHz": 82.6}, "Os": {"Vzz_1e21_V_per_m2": 21.0, "asymmetry": 0.62, "Vzz_axis": "at right angles to c", "isotope": "189Os", "quadrupole_coupling_size_MHz": 436, "highest_NQR_line_MHz": 231}, "B": {"Vzz_1e21_V_per_m2": 1.4, "asymmetry": 0.45, "isotope": "11B", "quadrupole_coupling_size_MHz": 1.37, "highest_NQR_line_MHz": 0.708}}}, "structure": {"origin_choice": 2, "cell": {"a": 7.567, "c": 3.997}, "sites": [["Eu", "2a", 0.25, 0.25, 0.25], ["Os", "8g", 0.1054, 0.6416, 0.1367], ["B", "8g", 0.0321, 0.9138, 0.1385]], "relaxed_in": "r²SCAN", "starting_structure": "a calculated one from the Materials Project"}, "ground_state": {"method": "r²SCAN", "program": "dft", "energy_above_hull_meV_per_atom": 0, "magnetic_order": "ferromagnetic"}, "notes_on_the_results": {"notes": ["By Löwdin's projections in the DFT code, Os's d orbitals hold 6.84 electrons, and dxy + dx²−y² − (dxz + dyz)/2 − dz² is −0.16, with z along the axis of Vzz. These counts move charge from anions to cations, so they compare only between sites with like neighbours, and to about 0.03 electron. A positive imbalance makes Vzz more positive, but uneven p orbitals, which aren't counted, often outweigh it.", "At Eu and B, a coarser mesh of k-points may change the gradient by up to a quarter, or by 0.04 × 10²¹ V/m² where it is small."]}, "run_times": {"this_property": ["r²SCAN single point with electric field gradients (18 atoms, 792 k-points, spin-polarised): 1.7 min on 16 vCPUs (Intel Xeon).", "r²SCAN single point with electric field gradients on a coarser k-mesh as a check (18 atoms, 400 k-points, spin-polarised): 2.1 min on 4 vCPUs (Intel Xeon).", "r²SCAN single point (18 atoms, 512 k-points, spin-polarised): 50 s on 16 vCPUs (AMD EPYC).", "Together these used 49 vCPU-minutes."]}}